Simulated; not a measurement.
{"guest": "P", "face": "tetragonal WSi₂(112)", "about": "P in place of W, from the face inwards. That bears on whether it gathers at the face of a growing film of WSi2, or is buried in it. The face was cut from the crystal with a = 3.23, c = 7.86 Å, with Si outermost. Its outer atoms shift off their symmetric places, in patterns that lie within 0.02 eV a cell of one another.", "method": "Plane-wave PAW DFT in VASP 6.6.1, with its usual datasets at 450 eV. rev-vdW-DF2 made the structures, from the proposals of the learned potential PET-MAD. RPBE, BEEF-vdW and r²SCAN+rVV10 are single points on those, with all lengths scaled to each one's own lattice. The face is an ideal one, in a small cell with no other defect, and energies are electronic unless they say otherwise. The slab is W20Si48, 10.4 Å thick with its lowest 20 atoms held, in a cell of 0.83 nm² by 24 Å. Its k-mesh is 3×2 shifted for structures and 4×4 shifted for energies, which are extrapolated from a Gaussian smearing of 0.2 eV, and have a dipole correction. The slab's runs have no spin, and each state was tested for a magnet from one start in rev-vdW-DF2. Against rev-vdW-DF2's, lengths are +0.5% in RPBE, +0.0% in BEEF-vdW, -0.6% in r²SCAN+rVV10. The guest is counted from PH3 less 3/2 H2, in the gas, and the atom that it replaces from solid W, which needn't be in equilibrium with this compound.", "search": "One W atom was replaced in each of 3 of its planes. At each site, PET-MAD relaxed 32 starts up to 1.5 Å off the site, and DFT the lowest one or two that stayed within 2.4 Å of it and left the other atoms on theirs. Any structure in which whole planes of the film had slid was set aside, even if lower, since these values are for the unfaulted film. The guest may be lower between the atoms, on top of the face, or where a neighbour has filled the site, none of which is sought here, and nor is any barrier.", "known_errors": ["Our check against measurements, mostly quoted ones, had only lone atoms in pure metals, with no halogen and only two on a lattice site. It added the interstitials' zero-point energies. For the deepest H's energy against the enthalpy of solution in the bulk, in 14 cases (H), rev-vdW-DF2 was off by a mean 0.11 eV (24% of their mean size), and by 21% in the changes between them, which met our mark. The first figure is 42% in RPBE, 52% in BEEF-vdW and 23% in r²SCAN+rVV10. For the face's state against the deepest, beside the enthalpy of segregation, in 15 cases (C, S, Si and H), rev-vdW-DF2 was off by a mean 0.29 eV (23% of their mean size), and by 56% in the changes between them, which missed our mark. The first figure is 25% in RPBE, 25% in BEEF-vdW and 30% in r²SCAN+rVV10. Those on a lattice site were off by 0.70 eV (50%) and 0.75 eV (79%), against measurements that we had marked beforehand as weak.", "In random samples, the differences between a case's states and tops moved by a mean 0.01 eV (1% of their mean size) and at most 0.10 eV, in 174 cases, with two more k-points each way in rev-vdW-DF2. Lone atoms' formation energies then moved by a mean 0.01 eV (1% of their mean size) and at most 0.14 eV, in 171 cases. The Bader charges' grid wasn't tested.", "Our DFT code, a second code with its own datasets, differed on the energies between states and tops by a mean 0.02 eV (1% of their mean size) and at most 0.14 eV, in 122 cases, and in r²SCAN+rVV10 by a mean 0.02 eV (1% of their mean size) and at most 0.15 eV, in 122 cases. It didn't repeat the formation energies.", "On lattice sites, a larger slab moved those differences in rev-vdW-DF2 by a mean 0.11 eV (13% of their mean size) and at most 0.53 eV, in 18 cases, and the formation energies by a mean 0.09 eV (5% of their mean size) and at most 0.59 eV, in 20 cases.", "Between the atoms, a larger slab moved those differences in rev-vdW-DF2 by a mean 0.08 eV (4% of their mean size) and at most 0.37 eV, in 9 cases, and the formation energies by a mean 0.05 eV (4% of their mean size) and at most 0.20 eV, in 9 cases.", "With three times the starts, on the same potential, 1 of 119 states and 1 of 15 tops were new or over 0.05 eV lower."], "sites": [{"site_under_the_outermost_atoms_Å": 1.2, "the_guest_lies": "beside or over the vacancy, rather than in it", "formation_energy_eV": {"rev-vdW-DF2": 1.45, "RPBE": 1.9, "BEEF-vdW": 1.67, "r²SCAN+rVV10": 1.81, "range": "0.45 eV, 26% of their mean size", "signs": "agree"}, "energy_over_that_at_5.1_Å_eV": {"rev-vdW-DF2": -2.09, "RPBE": -2.15, "BEEF-vdW": -2.21, "r²SCAN+rVV10": -2.6, "range": "0.51 eV, 23% of their mean size", "signs": "agree"}, "in_rev-vdW-DF2": {"move_off_the_site_Å": 2.26, "height_over_the_clean_face's_outermost_atoms_Å": 0.86, "nearest_neighbours_Å": {"Si": [2.25, 2.28, 2.42]}, "bader_charge_e": -1.03, "largest_move_of_a_film_atom_Å": 0.91, "it_and_its_neighbours_Å": "P 0.00 0.00 0.86; Si -1.69 -0.64 -0.48; Si 1.18 -1.79 0.08; Si 0.77 1.89 -0.43"}}, {"site_under_the_outermost_atoms_Å": 3.1, "the_guest_lies": "in the site", "formation_energy_eV": {"rev-vdW-DF2": 2.94, "RPBE": 3.44, "BEEF-vdW": 3.26, "r²SCAN+rVV10": 3.6, "range": "0.66 eV, 20% of their mean size", "signs": "agree"}, "energy_over_that_at_5.1_Å_eV": {"rev-vdW-DF2": -0.61, "RPBE": -0.61, "BEEF-vdW": -0.63, "r²SCAN+rVV10": -0.81, "range": "0.20 eV, 30% of their mean size", "signs": "agree"}, "in_rev-vdW-DF2": {"move_off_the_site_Å": 0.69, "height_over_the_clean_face's_outermost_atoms_Å": -3.34, "nearest_neighbours_Å": {"Si": [2.25, 2.45, 2.47, 2.56, 2.62], "W": [2.64]}, "bader_charge_e": -1.0, "largest_move_of_a_film_atom_Å": 0.52, "it_and_its_neighbours_Å": "P 0.00 0.00 -3.34; Si 1.92 1.06 -3.83; Si -0.76 -0.24 -1.02; Si -0.60 2.13 -4.42; Si 1.90 -1.47 -2.44; Si -0.70 -0.26 -5.85; W 1.58 -1.31 -5.01"}}, {"site_under_the_outermost_atoms_Å": 5.1, "the_guest_lies": "in the site", "formation_energy_eV": {"rev-vdW-DF2": 3.54, "RPBE": 4.05, "BEEF-vdW": 3.88, "r²SCAN+rVV10": 4.41, "range": "0.87 eV, 22% of their mean size", "signs": "agree"}, "in_rev-vdW-DF2": {"move_off_the_site_Å": 0.67, "height_over_the_clean_face's_outermost_atoms_Å": -4.94, "nearest_neighbours_Å": {"Si": [2.27, 2.47, 2.51, 2.65, 2.65], "W": [2.75]}, "bader_charge_e": -0.84, "largest_move_of_a_film_atom_Å": 0.31, "it_and_its_neighbours_Å": "P 0.00 0.00 -4.94; Si 1.95 -0.97 -4.30; Si -0.50 -2.07 -3.70; Si 1.85 1.47 -5.79; Si -0.63 0.27 -2.39; Si -0.63 -2.04 -6.52; W 1.66 -0.84 -6.97"}}], "doubts": ["Some of these results are doubtful; see the notes after them."], "notes_on_the_results": {"doubts": ["The state at 3.1 Å isn't the lowest that was found. A structure with one of the film's atoms moved by over 1.5 Å lies 0.76 eV lower, in rev-vdW-DF2 on the structures' mesh, and such structures weren't sought for themselves."]}, "run_times": ["rev-vdW-DF2 single points on a crystal at several volumes in VASP, 2 runs (1 to 3 atoms): 327 to 403 s each on 16 vCPUs (AMD EPYC, Intel Xeon).", "RPBE single points on a crystal at several volumes in VASP, 2 runs (1 to 3 atoms): 21 to 76 s each on 16 vCPUs (AMD EPYC, Intel Xeon).", "BEEF-vdW single points on a crystal at several volumes in VASP, 2 runs (1 to 3 atoms): 228 to 552 s each on 16 vCPUs (AMD EPYC, Intel Xeon).", "r²SCAN+rVV10 single points on a crystal at several volumes in VASP, 2 runs (1 to 3 atoms): 94 to 250 s each on 16 vCPUs (AMD EPYC).", "a search with the learned potential PET-MAD, 4 runs (68 atoms): 53 to 108 s each on 16 vCPUs (AMD EPYC, Intel Xeon).", "rev-vdW-DF2 relaxation of a slab in VASP, with the learned potential PET-MAD choosing the steps, 8 runs (68 atoms): 418 to 774 s each on 16 vCPUs (AMD EPYC, Intel Xeon).", "rev-vdW-DF2 single point on a slab in VASP, with Bader's charges by critic2, 5 runs (68 atoms): 408 to 572 s each on 16 vCPUs (AMD EPYC, Intel Xeon).", "RPBE, BEEF-vdW and r²SCAN+rVV10 single points on a slab in VASP, 4 runs (68 atoms): 2,234 to 3,207 s each on 16 vCPUs (AMD EPYC, Intel Xeon).", "rev-vdW-DF2 test for spin in VASP, 4 runs (68 atoms): 659 to 1,015 s each on 16 vCPUs (AMD EPYC, Intel Xeon).", "rev-vdW-DF2 relaxation of a molecule, and its single points in four functionals, in VASP, 2 runs (2 to 4 atoms): 132 to 197 s each on 16 vCPUs (AMD EPYC)."]}